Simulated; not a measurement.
{"property": "adsorption energy beyond DFT", "adsorbate": "SiH4", "adsorbate_name": "silane", "adsorbate_formula": "H4Si", "surface": "a free monolayer of WS₂", "series": ["Adsorption of the hydrides of Si, P, S and Cl on a free monolayer of WS₂, changing the element", "Adsorption of the chlorosilanes on a free monolayer of WS₂, changing the number of Cl", "Adsorption of the methylsilanes on a free monolayer of WS₂, changing the number of methyl groups", "Adsorption of the dimethylaminosilanes on a free monolayer of WS₂, changing the number of amino groups", "Adsorption of the compounds SiX4 on a free monolayer of WS₂, changing the ligands", "Adsorption of the compounds MH4 on a free monolayer of WS₂, changing the central atom M", "Adsorption of SiH4 on layered materials, changing the material"], "definition": "The energy of the slab with one adsorbate, less those of the relaxed clean slab and the free adsorbate, so that a negative one means binding. It has no zero-point, thermal or spin–orbit term.", "slab": "The sheet has the bulk crystal's lattice, and one atom is held so that it can't drift. Its cell has 32 S and 16 W, and one adsorbate on one side, which is 0.72 per nm².", "structures": "A value beyond DFT is from single points on r²SCAN+rVV10's lattice and structures, and not at its own minimum. The structure with the adsorbate is the lowest found in which it stays whole, from poses that learned potentials proposed. No atom of it is within bonding distance of the surface, and it has no ordinary hydrogen bond.", "methods": {"RPA": "Exact exchange and the RPA's correlation on PBEsol's orbitals, with PAW, cutoffs of 570 eV for the orbitals and 200 eV for the response, and the DFT code's own corrections for that cutoff and for the mesh. It takes the whole slab, without spin, in a cell 20 Å high, with the k-point (0.5, 0.5), and the free adsorbate in a box. rSE adds renormalised single excitations.", "the functionals": "Plane-wave PAW DFT, with a dipole correction and Gaussian smearing of 0.01 eV, extrapolated to none. r²SCAN+rVV10 relaxed the slabs at a cutoff of 570 eV with a shifted 2×2 mesh. rev-vdW-DF2, RPBE-D3, HSE06-D3 and ωB97M-V are self-consistent single points on those structures, at 510 eV (570 for ωB97M-V). D3 is the dftd3 library's, with zero damping for RPBE and Becke–Johnson damping for HSE06. The free adsorbate is in a box, at Γ. The DFT code's cutoffs are the middle of a smooth edge, and its single points have its search for lower electronic states. The slab's runs have no spin, and that with the adsorbate was tested for a magnetic state."}, "known_errors": {"beyond DFT": "This sort of face and adsorbate is unchecked against measurements. In 76 adsorptions on covalent faces, mostly weak ones (with a median of 0.4 eV), correcting a cluster to CCSD(T) moved RPA+rSE by 0.03 eV (6%) on average, and the RPA alone lay 0.09 eV (17%) from the result. In tests of convergence alone, a finer mesh or a higher response cutoff moved the RPA by 0.01 eV (1%) on average.", "the functionals": "Against 9 measured energies of hydrocarbons, N₂ and CO on graphite or graphene, r²SCAN+rVV10 passed our check. It missed them by 0.01 eV on average (3% of their mean), and changes between like cases by 0.02 eV (7%). The other methods' errors in the energies were 6% in rev-vdW-DF2 and 6% in RPBE-D3. None of those adsorbates had Si, so this case counts as unchecked. In 76 adsorptions of molecules on silicon and, less often, its oxide and nitride, mostly weak ones, the mean differences from our values corrected to CCSD(T) were 8% (0.05 eV) for r²SCAN+rVV10, 10% for rev-vdW-DF2, 12% for ωB97M-V, 15% for RPBE-D3 and 17% for HSE06-D3. In 70 random cases, two searches that were at least as thorough as this one differed by over 0.05 eV in five (by up to 1.2 eV, or about 50%), and in a sixth only one of them found a minimum with the molecule whole. So a lower structure is missed in a few per cent or more. In 25 cases, 1.3 to 2 times the area moved the energy by 0.02 eV on average (1%), and 0.19 at most. In 27 cases on nine crystalline faces, a slab half as thick again moved it by 0.01 eV on average (1%) and 0.08 at most, but on rutile TiO₂(110) the thickness moved it by up to 0.3 eV (12%)."}, "adsorption_energy_eV": {"RPA+rSE": -0.18, "RPA": -0.15, "r²SCAN+rVV10": -0.18, "rev-vdW-DF2": -0.19, "RPBE-D3": -0.22, "HSE06-D3": -0.32, "ωB97M-V": -0.23}, "agreement": "All the methods agree on the sign.", "parts_of_RPA+rSE_eV": {"without_correlation": 0.19, "RPA_correlation": -0.34, "single_excitations": -0.03}, "structure": {"about": "In Å, from the slab's nearest atom, with z along the outward normal.", "cell_ang": [[12.682, 0.0, 0.0], [-6.341, 10.983, 0.0], [0.0, 0.0, 20.0]], "adsorbate": ["Si 0.05 -0.02 3.46", "H 1.24 0.71 2.95", "H 0.08 -0.04 4.94", "H 0.07 -1.42 2.95", "H -1.18 0.66 2.99"], "nearest_atoms_of_the_slab": ["S 0.00 0.00 0.00", "S 1.58 -2.75 0.01", "S 3.17 0.00 0.01", "S 1.58 2.75 0.01", "S -1.58 -2.75 0.01", "S -3.17 0.00 0.01", "S -1.58 2.75 0.01", "W 1.59 0.92 -1.55", "W 0.00 -1.83 -1.55", "W -1.59 0.92 -1.55"]}, "run_times": ["the RPA on PBEsol's orbitals, in the DFT code, 2 runs (48 to 53 atoms): 47 s each on one H200.", "the RPA on PBEsol's orbitals, for the free adsorbate, in the DFT code (5 atoms): 13 s on one H200."]}